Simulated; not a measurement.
{"formula": "Ra2MnSi2O7", "space_group": "P-42_1m", "property": "magnetocrystalline anisotropy and orbital moments", "method": {"name": "r²SCAN with spin–orbit coupling, in the projected form, by second variation, without the spins' canting", "program": "dft", "known_error": "On insulators with first-row d³ or high-spin d⁵ ions in our tests, it missed the measured anisotropy by up to 0.35 meV per magnetic atom. On eight of those in the DFT code, second variation missed by up to 0.13 meV, which was half of that crystal's measured value, and gave the wrong sign for one with a tiny anisotropy. r²SCAN has no unique form for spins that can tilt. On 60 random magnets with small cells, in the DFT code but with older PAW data and coarser k-meshes, the spin–orbit part in its multicollinear form, which we trust less, differed from the projected form's by a median of 21%, and had the other sign for 6."}, "notes": ["These values belong to the calculated collinear order, which may well not be the real one, and another order would have others.", "With so heavy an element, second variation can be a third off a self-consistent result.", "The anisotropy is for 0 K, and includes the dipolar energy. We haven't tested the orbital moments against measurements.", "An element's sites are numbered as they come in the structure.", "The remaining notes are on the crystal's structure and ground state.", "Nearly all the compounds of Ra from which the hull is built are copies of like elements' compounds, so a missing competing phase is likelier than usual.", "In our tests on oxides of divalent Mn or Ni, the gap in r²SCAN with a U was mostly too narrow, by up to 1.8 eV.", "r²SCAN+U can choose the wrong magnetic order, or give one to a crystal that really has none."], "caution": "Some of these results are doubtful; see the notes after them.", "values": {"anisotropy_constant_MJ_per_m3": -0.022, "anisotropy_energy_meV_per_magnetic_atom": -0.027, "easy_plane_at_right_angles_to": "c", "direction_is_clear_of_the_known_error": false, "orbital_moments_μB": {"spins along c": {"Mn": 0.002}, "spins along a": {"Mn": 0.001}}}, "structure": {"cell": {"a": 8.446, "c": 5.523}, "sites": [["Ra", "4e", 0.1653, 0.6653, 0.4893], ["Mn", "2a", 0, 0, 0], ["Si", "4e", 0.366, 0.866, 0.0414], ["O", "2c", 0, 0.5, 0.8712], ["O", "4e", 0.3601, 0.8601, 0.751], ["O", "8f", 0.0761, 0.2026, 0.8262]], "relaxed_in": "r²SCAN+U (U = 1.7 eV on Mn)", "starting_structure": "a guess, made by putting other elements into another crystal's structure, with its cell estimated from like compounds, by learned potentials and a fit to DFT's volumes"}, "ground_state": {"method": "r²SCAN+U", "program": "dft", "energy_above_hull_meV_per_atom": 0, "magnetic_order": "antiferromagnetic"}, "notes_on_the_results": {"notes": ["In the calculated order, spins are parallel out to 5.52 Å, and opposed in all of the Mn–Mn pairs at 5.97 Å and in all at 8.13 Å. The real crystal's pattern can be another.", "Spin–orbit coupling is added to the collinear state by second variation. In r²SCAN the spin moments within atomic spheres are Mn ±4.06, O3 ±0.04 μB. This calculation leaves out the U, so its moments and gap differ from the ground state's. Without spin–orbit coupling, and on a rough k-mesh, the gap is about 2.6 eV.", "The spins come out lying in the plane at right angles to c. Along c they cost 0.0266 meV per magnetic atom more, so K = −0.0216 MJ/m³, to within about 0.0008 from the k-points and their smearing. K is less than semilocal functionals usually miss by in an insulator, so which direction is easier isn't settled.", "In meV per magnetic atom, the energy along a less that along c is made of −0.051 from spin–orbit coupling in second variation and +0.024 from the dipolar fields between the atoms (without a sample's shape). Half the change in each element's spin–orbit energy is Ra −0.015, Mn −0.044, Si +0.001, O +0.008. That splits what two elements cause together equally between them, and would add up to the first part if second order were exact.", "Orbital moments are means over a site's atoms, projected on orthogonalised (Löwdin) atomic orbitals, in second variation, and positive where parallel to the atom's spin.", "The dipolar part is summed over the spin density of the run without spin–orbit coupling. It leaves out each atom's field on itself, taking an atom to be all the points that lie nearest to it. With touching spheres as the atoms, it would be +0.042 meV per magnetic atom, in place of +0.024.", "In its projected form, r²SCAN sees the spin density only along the direction that is being tested, so a tilt of the spins away from that direction has no exchange field. Symmetry lets the spins cant when they lie along some of these directions. The projected form leaves out the energy of that canting, which can exceed the whole anisotropy, and reverse its sign. Second variation in the multicollinear form, which includes canting but can also give an ion a false anisotropy, above all one of spin ½, would make the whole energy along a less that along c −0.0397 meV per magnetic atom, in place of −0.0266.", "The finest k-mesh has 288 points, with a smearing of 0.05 eV. The directions are compared by their free energies at that smearing. The PAW data and the cutoff, of 594 eV, are the defaults of the DFT code."]}, "run_times": {"this_property": ["r²SCAN single point (24 atoms, 36 k-points, spin-polarised): 82 s on 4 vCPUs (Intel Xeon).", "NumPy and SciPy, dipolar sum over the spin density: 54 s on 4 vCPUs (Intel Xeon).", "r²SCAN single point with force-theorem magnetic anisotropy, continued from the converged state, 2 runs (24 atoms, 36 k-points, 288-point k-mesh for the non-self-consistent bands, spin-polarised): 9.5 to 13 min each on 4 vCPUs (Intel Xeon).", "Together these used 97 vCPU-minutes."]}}